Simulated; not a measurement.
{"formula": "VP2O4Cl7", "space_group": "P-1", "property": "Bader charges", "method": {"name": "r²SCAN+rVV10, with Bader's analysis of the density", "program": "our DFT code", "known_error": "In our tests on over 100 crystals, our DFT code's and VASP's mean charges of an element differed by 0.01 e in the median, and by about 0.3 e at most, in perchlorates, where our DFT code's match a calculation with all the electrons."}, "notes": ["Sites are numbered by element in the order of the structure's list, and are given only where an element's atoms differ by 0.05 e or more.", "A Bader charge is not an oxidation state: in a salt it's usually smaller, and in an alloy it also counts how the atoms share the space.", "Our own script averages the atoms' charges, and gives any maximum of the density on a bond between two like atoms of a non-metal or metalloid to those atoms.", "The remaining notes are on the crystal's structure and ground state.", "In a crystal of molecules, the gap in r²SCAN+rVV10 was typically 35 to 45% narrower than by G₀W₀ in our tests."], "values": {"mean_charges_e": {"V": 2.21, "P": 3.38, "O": -1.25, "Cl": -0.56}, "charges_of_unlike_sites_e": {"P1": 3.51, "P2": 3.24, "O1": -1.44, "O2": -1.48, "O3": -1.44, "O4": -0.65, "Cl1": -0.5, "Cl2": -0.61, "Cl3": -0.48, "Cl4": -0.59, "Cl5": -0.61, "Cl6": -0.57, "Cl7": -0.59}, "mean_basin_volumes_Å3": {"V": 7.1, "P": 4.5, "O": 15.7, "Cl": 30.7}}, "structure": {"cell": {"a": 7.955, "b": 8.156, "c": 10.137, "alpha": 94.76, "beta": 103.22, "gamma": 106.36}, "sites": [["V", "2i", 0.1046, 0.1596, 0.3094], ["P", "2i", 0.1747, 0.8542, 0.4925], ["P", "2i", 0.2881, 0.2483, 0.82], ["O", "2i", 0.0134, 0.7884, 0.5481], ["O", "2i", 0.145, 0.0991, 0.7316], ["O", "2i", 0.2033, 0.0248, 0.4419], ["O", "2i", 0.2724, 0.326, 0.3524], ["Cl", "2i", 0.0884, 0.7474, 0.8374], ["Cl", "2i", 0.1568, 0.6693, 0.344], ["Cl", "2i", 0.1809, 0.0194, 0.1478], ["Cl", "2i", 0.2064, 0.372, 0.9573], ["Cl", "2i", 0.4023, 0.8716, 0.6327], ["Cl", "2i", 0.3939, 0.425, 0.7138], ["Cl", "2i", 0.4975, 0.1882, 0.9291]], "relaxed_in": "r²SCAN+rVV10", "starting_structure": "a calculated one from the Materials Project"}, "ground_state": {"method": "r²SCAN+rVV10", "program": "our DFT code", "energy_above_hull_meV_per_atom": 0, "magnetic_order": "none"}, "notes_on_the_results": {"notes": ["The basins leave out 3% of the cell, where the density is under 0.001 electrons per bohr³."]}, "run_times": {"this_property": ["Our DFT code, r²SCAN+rVV10 single point with Bader charges (28 atoms, 75 k-points): 34 s on 16 vCPUs (AMD EPYC)."]}}